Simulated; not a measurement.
{"formula": "BPO4", "space_group": "I-4", "property": "orbital make-up of the electronic states", "method": {"name": "r²SCAN, with Löwdin's projections of the states", "program": "our DFT code", "known_error": "In our tests on 61 crystals, our DFT code and VASP agreed within 0.05 eV on a centre and 1 point on a share nine times in ten, but another choice of orbitals often changes a share by 10 to 60% of itself, and typically moves a centre by 0.1 eV, or by 0.3 for an early metal's d and 0.7 for a metal's p."}, "notes": ["Our DFT code projects the states on free atoms' orbitals, made orthogonal by Löwdin's method, and our own script averages over energy, so counts and shares are approximate.", "A shell's centre is the mean energy of the middle 80% of its filled states, over all its element's atoms, and its marks are the means around their 10% and 90% points. Its count includes its share of the bonds, so a formally empty shell has one too.", "What a shell has below the lowest energy that is counted, as in the 2s bands of N, O and F, is left out, so its count can be short.", "Energies are from the valence-band top, and states are counted down to −12 eV. A shell may have gaps between its marks, so its centre is a mean and needn't be a level. Weight in a distant band can pull a mark far out, and the centre too.", "The shares of the highest filled and the lowest empty state are means over any states that are degenerate with them. Those within 0.3 eV can differ, since a flatter band nearby can outweigh that state.", "The remaining notes are on the crystal's structure and ground state.", "The gap in r²SCAN is typically 20 to 30% too narrow, by our tests."], "caution": "Some of these results are doubtful; see the notes after them.", "structure": {"cell": {"a": 4.352, "c": 6.659}, "sites": [["B", "2a", 0, 0, 0], ["P", "2c", 0, 0.5, 0.25], ["O", "8g", 0.1387, 0.2414, 0.1231]], "relaxed_in": "r²SCAN", "starting_structure": "a measured one from the Crystallography Open Database"}, "values": {"filled_shells": {"B 2p": {"electrons_per_atom": 1.1, "centre_eV": -6.25, "lower_mark_eV": -8.6, "upper_mark_eV": -2.7}, "P 3p": {"electrons_per_atom": 1.1, "centre_eV": -5.55, "lower_mark_eV": -8.0, "upper_mark_eV": -2.1}, "O 2p": {"electrons_per_atom": 5.0, "centre_eV": -2.79, "lower_mark_eV": -7.8, "upper_mark_eV": -0.2}}, "shares_within_0.3_eV_of_the_valence_band_top_percent": {"O 2p": 97, "the rest": 2}, "shares_within_0.3_eV_of_the_conduction_band_bottom_percent": {"O 2p": 5, "B 2p": 3, "P 3p": 1, "the rest": 90}, "shares_of_the_highest_filled_state_percent": {"O 2p": 98, "the rest": 1}, "shares_of_the_lowest_empty_state_percent": {"O 2p": 5, "the rest": 95}}, "ground_state": {"method": "r²SCAN", "program": "our DFT code", "energy_above_hull_meV_per_atom": 0, "magnetic_order": "none"}, "notes_on_the_results": {"notes": ["The rest of the states lies in shells that aren't named, such as most elements' outer s, or in no orbital, as between the atoms. At the conduction-band bottom it is so large that the named shells are a poor description."]}, "run_times": {"this_property": ["Our DFT code, r²SCAN single point with density of states (6 atoms, 8×8×8 k-mesh, 17×17×17 k-mesh for the density of states): 8 s on 16 vCPUs (AMD EPYC)."]}}